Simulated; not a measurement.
{"formula": "Bi2MnGaO6", "space_group": "P1", "property": "piezoelectric response", "method": {"name": "r²SCAN+U (U = 1.7 eV on Mn), from the Berry phases and stresses of strained cells, the Born charges and the vibrations at Γ, at 0 K, with those charges from Berry phases, and with the electronic permittivity in HSE06, in its magnetic order", "program": "dft", "known_error": "In our tests of r²SCAN on three crystals like wurtzite, d₃₃ was 2 to 20% from the measured one, and a soft crystal's coefficients, or those whose electrons' and atoms' parts largely cancel, can be much further off; none of those tests was on a magnet."}, "notes": ["Perturbation theory here doesn't take r²SCAN with spin, so the electronic permittivity, on which k² and g rest in part, is HSE06's. In our tests HSE06's electronic permittivity was 5% below the measured one in MnO, and 7 to 25% below PBEsol+U's in four oxides.", "The coefficients are the independent ones of one domain, in Voigt's notation, with x along a and y in the plane of a and b. e is for a held strain, and d for a free crystal. Both change sign in the inverted crystal.", "The values leave out spin–orbit coupling.", "The remaining notes are on the crystal's structure and ground state.", "In our tests on oxides, the gap in r²SCAN with a U missed measured ones by 0.5 eV on average, and was about as often too wide as too narrow.", "r²SCAN+U can choose the wrong magnetic order, or give one to a crystal that really has none."], "values": {"largest_longitudinal_e_C_per_m2": 4.55, "largest_longitudinal_d_pC_per_N": 59.4, "largest_shear_d_pC_per_N": 100, "size_of_hydrostatic_d_pC_per_N": 31.8, "largest_longitudinal_g_mV_m_per_N": 152, "largest_thickness_coupling_k2_percent": 35.7, "largest_shear_thickness_coupling_k2_percent": 37.6, "largest_clamped_film_e31f_C_per_m2": 3.13, "largest_harvesting_figure_GPa": 23.7, "e_C_per_m2": {"e11": 0.72, "e12": 0.82, "e13": 0.67, "e14": 0.63, "e15": -0.26, "e16": -2.54, "e21": -1.78, "e22": -3.28, "e23": -0.4, "e24": -0.13, "e25": 0.47, "e26": 0.27, "e31": -0.7, "e32": -0.04, "e33": -3.25, "e34": -0.42, "e35": 0.2, "e36": 0.1}, "d_pC_per_N": {"d11": 5.5, "d12": 9.1, "d13": 0.6, "d14": 17.6, "d15": 0.6, "d16": -53.9, "d21": -13.6, "d22": -27.2, "d23": 25.4, "d24": -8.2, "d25": 5.9, "d26": 13.6, "d31": 16.4, "d32": 19.3, "d33": -59.1, "d34": -14.3, "d35": 3.7, "d36": -1.2}}, "structure": {"cell": {"a": 5.39, "b": 5.477, "c": 5.622, "alpha": 118.25, "beta": 117.44, "gamma": 90.56}, "sites": [["Bi", "1a", 0, 0, 0], ["Bi", "1a", 0.4783, 0.4956, 0.9888], ["Mn", "1a", 0.7627, 0.3367, 0.5541], ["Ga", "1a", 0.273, 0.8328, 0.5583], ["O", "1a", 0.0665, 0.1557, 0.5666], ["O", "1a", 0.106, 0.6539, 0.113], ["O", "1a", 0.4462, 0.1094, 0.0482], ["O", "1a", 0.5382, 0.6084, 0.6535], ["O", "1a", 0.6004, 0.1266, 0.6665], ["O", "1a", 0.9668, 0.6432, 0.5616]], "relaxed_in": "r²SCAN+U (U = 1.7 eV on Mn)", "starting_structure": "a calculated one from the Alexandria database"}, "ground_state": {"method": "r²SCAN+U", "program": "dft", "energy_above_hull_meV_per_atom": 48, "magnetic_order": "ferromagnetic"}, "notes_on_the_results": {"notes": ["Elastic constants, with the atoms free and no field: C₁₁ = 234, C₁₂ = 53.6, C₁₃ = 99.9, C₂₂ = 187, C₂₃ = 82.8, C₃₃ = 116, C₄₄ = 70.2, C₅₅ = 63.2 and C₆₆ = 52.3 GPa, among others.", "The longitudinal e is largest in size along (x, y, z) = (−0.65, 0.73, 0.22), at −4.55 C/m². Of that, +0.12 comes from the electrons with the atoms held, and −4.67 from the atoms' shifts.", "A plate's most nearly longitudinal thickness vibration has a coupling k² of up to 35.7%, with the plate's normal along (x, y, z) = (−0.06, 0.24, 0.97). Along it, the static permittivity with the cell held is 22.5, and the stiffness against stretching is 105 GPa. A shear thickness vibration's k² is up to 37.6%, with the normal along (x, y, z) = (0.41, −0.53, 0.74). Its motion is along (x, y, z) = (−0.60, 0.39, 0.70), with an e of 2.10 C/m² in size and a stiffness at zero field of 24.9 GPa. The static permittivity along that normal is 33.3.", "In a film that its substrate holds in the plane, the transverse coefficient e₃₁,f, which is the charge on its faces for a stretch in the plane, is up to 3.13 C/m² in size, with the film's normal along (x, y, z) = (0.09, −0.54, 0.84). With that normal, e₃₁,f is +3.13 C/m² for a stretch along (x, y, z) = (0.99, 0.00, −0.10), against +0.47 for one across that. Of the +3.13, −0.05 comes from the electrons with the atoms held, and +3.18 from the atoms' shifts. The harvesting figure e₃₁,f²/ε is up to 23.7 GPa, with the normal along (x, y, z) = (0.08, −0.51, 0.86), where e₃₁,f is 3.12 C/m² in size and the film's relative permittivity is 46.4.", "In size, the largest longitudinal d is 59.4 pC/N, along (x, y, z) = (0.00, −0.05, 1.00). The largest voltage coefficient g of a plate with electrodes on its faces, which is d over the free crystal's permittivity, both along its normal, is 152 mV m/N, along (x, y, z) = (0.00, 0.09, 1.00). The largest shear coefficient of any cut is 100 pC/N in size, with the field along (x, y, z) = (0.37, −0.59, 0.72), and the shear in a plane that contains the field. The hydrostatic coefficient, which is the polarisation that an equal pressure on all sides gives, is 31.8 pC/N in size.", "For comparison, the crystal was relaxed again and calculated wholly in PBEsol, with a U of 3.9 eV on Mn. Its volume there is 1.1% smaller. Its gap on the k-mesh is then 0.94 eV. That gives a largest longitudinal e of 3.57 C/m² and d of 49.1 pC/N. That relaxation, and any run in PBEsol with phonons or Berry phases, count in this record's times, but not in its values.", "The remaining notes are on the crystal's structure and ground state.", "The gap depends on the magnetic order: on the k-points of the final runs in r²SCAN+U, an order with opposed spins at +3.8 meV per Mn has a gap about 0.4 eV wider than the given order's."]}, "run_times": {"this_property": ["r²SCAN+U finite-difference Γ-point phonons with their ground state (10 atoms, 210 k-points, spin-polarised): 12 min on 16 vCPUs (Intel Xeon).", "r²SCAN+U single point with Berry-phase polarisation, 74 runs (10 atoms, spin-polarised): from 12 s to 61 s (both of those: 6×6×6 k-mesh) on 16 vCPUs, summing to 33 min.", "HSE06 single point (10 atoms, 4×4×4 k-mesh, spin-polarised): 4.9 min on 16 vCPUs (Intel Xeon).", "HSE06 DFPT permittivity and Born charges with their ground state (10 atoms, 4×4×4 k-mesh, further k-points of its own for the field's response, spin-polarised): 14 min on 16 vCPUs (Intel Xeon).", "PBEsol+U single point, 4 runs (10 atoms, spin-polarised): from 16 s (48 k-points, light settings) to 28 s (80 k-points) on 4 vCPUs (Intel Xeon), summing to 89 s.", "PBEsol+U single point, 2 runs (10 atoms, spin-polarised): 13 s (384 k-points) and 17 s (7×7×7 k-mesh) on 16 vCPUs.", "PBEsol+U search for the lowest filling of the orbitals, 2 runs (10 atoms, 3×3×3 k-mesh, spin-polarised, light settings): 13 to 15 s each on 4 vCPUs (Intel Xeon).", "PBEsol+U relaxation, 2 runs (10 atoms, spin-polarised): 20 s (175 k-points, 2 steps) and 24 s (80 k-points, 8 steps) on 16 vCPUs (Intel Xeon).", "PBEsol+U single point with band energies, 3 runs (10 atoms, 7×7×7 k-mesh, spin-polarised): from 13 s (bands at 30 k-points) to 22 s (bands at 507 k-points) on 16 vCPUs (AMD EPYC), summing to 49 s.", "PBEsol+U DFPT Γ-point phonons, permittivity and Born charges with their ground state (10 atoms, 210 k-points, further k-points of its own for the field's response, spin-polarised): 2.4 min on 16 vCPUs (Intel Xeon).", "PBEsol+U single point with Berry-phase polarisation, 13 runs (10 atoms, 6×6×6 k-mesh, spin-polarised): 46 to 94 s each on 4 vCPUs, summing to 14 min.", "Together these used 19 vCPU-hours."]}}